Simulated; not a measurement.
{"title": "Selective deposition: binding and first reactions of SiMe₃(NMe₂) [(dimethylamino)trimethylsilane] on hydroxylated monoclinic HfO₂(-111), with 2.3 terminal OH and 2.3 bridging OH per nm²", "notation": "A star marks what is bound to the surface. Me is methyl and NMe₂ is dimethylamido.", "series": [{"series": "Selective deposition: SiMe₃(NMe₂) [(dimethylamino)trimethylsilane] on each surface", "what_changes": "the surface"}, {"series": "Selective deposition: each inhibitor on hydroxylated monoclinic HfO₂(-111), with 2.3 terminal OH and 2.3 bridging OH per nm²", "what_changes": "the inhibitor"}], "method": {"slab": "The slab was cut from the bulk crystal, with 3 trilayers, of which the lowest is held. Water was split on it, at places that were sought with the learned potential PET-MAD and ranked in r²SCAN+rVV10. Its back has the same ending, which is held too. For this record DFT relaxed all but the 45 held atoms of the slab's 126 (Hf₃₆H₁₂O₇₈), in a periodic cell of 11.87 by 12.09 Å at 114° (1.31 nm²) that is 32.5 Å high.", "dft": "Plane-wave PAW DFT, with a cutoff of 540 eV (around which the plane waves fade out), the Γ point alone, Gaussian smearing of 0.01 eV and a dipole correction. Each gas is one molecule in a box, at the same cutoff. Structures were converged on r²SCAN+rVV10's own forces, to 0.03 eV/Å unless a doubt says otherwise, by our optimiser, in which a learned potential only chooses the next point. Each energy is then a single point with a search for lower electronic states, magnetic ones included. The values in HSE06-D3(BJ), optB88-vdW, rev-vdW-DF2 and ωB97M-V are such single points on r²SCAN+rVV10's structures, and not those methods' own minima or saddles.", "search_for_poses": "Poses of the whole molecule were proposed by the learned potential PET-MAD-S 1.6.0 and another learned potential, from 240 starts and by brief heating. DFT relaxed 6 of the lowest. The bound state is the lowest that stayed whole, of those and of the reactions' own starts, and a lower one may exist.", "search_for_reactions": "The sorts of reaction were chosen by rule, from the molecule's groups and the face's sites. Each was searched with the potential PET-MAD (PET-MAD-S 1.6, learned from r²SCAN without spin), with D3(BJ) added, from many docked starts at a few sites of each kind and from the lowest poses, by climbing from half-made bonds and by driving them. A second search with a learned potential proposed further paths. DFT followed the likeliest paths of the likeliest sorts, going by their tops and by how firmly their products are held. A product is its own path's, and a lower one may lie at another site. A saddle has a negative curvature in DFT, and was followed down on both sides. No barrier was searched for between the gas, the bound state and a path's own start. A lower path, or another reaction altogether, may exist.", "warnings": "The optimiser's points go through the program's interface for dynamics, which can warn of a trajectory's energy whenever the search jumps to an unrelated structure. A real change of electronic state at a given structure shows against its single point, and is then listed as a doubt.", "states": "All of these are r²SCAN+rVV10's, unless a key names another method. An atom's number is its place in the cell, and a bonded neighbour is any atom within about 1.3 times the sum of the covalent radii, which at a saddle can be a mere contact. Energies count from the surface before the step, with any arriving gas far away. An imaginary wavenumber is from DFT's curvature along a direction that the optimiser's model gave, so its size is a lower limit. A slab's gap and edges are those of the whole thin slab at its k-points, surface states and underside included, so they aren't the material's own. Where a molecule has no bound empty level, its LUMO is a state of its box. The dipole is the whole cell's, and is positive where its positive end is on top. Lists of vibrations hold the other atoms still, and so can give a smaller imaginary one. Positions are those of the molecule and the atoms that hold it, with the vacuum along +z."}, "known_errors": ["This method's transition states missed our check against measurements: r²SCAN+rVV10 put 18 of 19, mostly of small molecules on silicon and metals, lower against the gas than experiments do, and was off by 0.38 eV on average (76% of their mean size, or 3.7 decades in a rate at 250 °C), and rev-vdW-DF2 by 0.30 eV (59%). A second check judged r²SCAN+rVV10's mean errors by pass marks that we fixed beforehand. Its measurements are mostly of small molecules, and its desorptions mostly of weakly bound ones, near 200 K. The 55 free-energy barriers to desorption from metals were 22% off, mostly too high, which passes, but is no better than guessing one value for all (rev-vdW-DF2 was 30% off, mostly too low, and misses). Without Au and Ag r²SCAN+rVV10's error is 32%, which would miss. The 31 on bare oxides and graphite were 18% off, which passes (rev-vdW-DF2 was 29% off, and misses). The 20 prefactors of desorption were 1.5 decades off, mostly too high, which only just passes, but is no better than guessing one value for all. The 16 free-energy barriers to a first reaction on metals were 26% off, mostly too low, which misses (rev-vdW-DF2 was 26% off, mostly too low, and misses). The 14 free-energy barriers to a layer's decomposition on metals were 51% off, mostly too high, which misses, and is no better than guessing one value for all (rev-vdW-DF2 was 50% off, and misses). The worst was four times too high, in a perfect layer that left its fragments no free site, and 3 more layers gave no value. The 10 chances that a precursor reacts at a collision were 4.2 decades off, too high in 8, which misses, and is no better than guessing one value for all (rev-vdW-DF2 was 4.0 decades off, too high in 8, and misses). About half of those references are our estimates from the dose that saturates a face, whereas the calculation is for its best site. The 12 chances that H₂ or CH₄ reacts at a collision with a metal were 1.6 decades off, too high in 12, which passes (rev-vdW-DF2 was 1.0 decades off, too high in 10, and passes). The 43 full layers' densities were 27% off, which misses. On metals the outcome was right for 42 of 43 molecules that react on heating, and 18 of 27 that leave whole, which misses. Another 5 of its slowest cases hadn't ended. No rate was checked for a precursor of Mo, Ru or Hf, on a native oxide, or for any precursor on a layer.", "In r²SCAN+rVV10, 39 bound states moved by 0.02 eV on average (1% of the binding), and by 0.2 eV at most. The tops of 34 fastest reactions moved by 0.11 eV (11% of the barrier): four were lower by 0.1 to 0.5 eV, and three were higher, the worst by 0.8 and 1.2 eV. Once a slower reaction's top fell by 0.5 eV, which made it the fastest. Both searches share their potentials and their rules for sites, so they can miss the same path.", "Outside the rates, energies are electronic ones, extrapolated to no smearing, with no zero-point, thermal or entropy terms and no spin–orbit coupling. They hold for this slab and coverage, and the slab's size wasn't varied for this case.", "The face is one ideal slab, without steps, defects or impurities other than any that its description names, and it carries one such molecule in each cell.", "These are calculated steps on ideal slabs, and no forecast of whether or where a film grows, even where the methods agree. A rule that we built on such steps called 22 of 50 published cases of selective deposition rightly (44%), where always saying “no selectivity” gets 25."], "doubts": ["A terminal OH can lean over to bridge two Hf at almost no change of energy, so an adsorbate can move it. On the like face of ZrO₂ every OH is bridging."], "binding": {"value": {"quantity": "adsorption energy, which is negative where it binds. With its sign turned it's the barrier to desorption, if none lies in the way of adsorption", "eV": {"r²SCAN+rVV10": -1.25, "HSE06-D3(BJ)": -1.32, "optB88-vdW": -1.22, "rev-vdW-DF2": -0.98, "ωB97M-V": -1.33}, "agreement": "The slab's 5 methods with dispersion agree on the sign, and span 0.35 eV, or 28% of r²SCAN+rVV10's value."}, "relaxed_poses_above_the_lowest_in_r²SCAN+rVV10_eV": "0.00, 0.01, 0.27, 0.28, 0.40, 0.40. These are the relaxations' own energies, before any search for a lower magnetic state.", "held_by": "1 bond between its N and the face's Hf", "shortest_distances_Å": {"its N to the face's Hf": 2.52}, "its_most_stretched_bond": "Si–N, by 6%", "states": {"the surface alone": {"bonded_neighbours_Å": {"Hf106": "O84 1.99, O94 2.05, O117 2.12, O86 2.13, O111 2.15, O112 2.23"}, "bader_charges_e": {"Hf106": 2.72}, "gap_eV": {"r²SCAN+rVV10": 4.86, "HSE06-D3(BJ)": 5.98}, "band_edges_from_the_vacuum_eV": {"r²SCAN+rVV10": {"highest_filled": -7.01, "lowest_empty": -2.15}, "HSE06-D3(BJ)": {"highest_filled": -7.74, "lowest_empty": -1.76}}, "dipole_e_Å": 0.01}, "the free molecule": {"bonded_neighbours_Å": {"Si127": "N141 1.73, C128 1.87, C132 1.87, C136 1.88", "N141": "C140 1.45, C142 1.45, Si127 1.73", "C142": "H146 1.09, H148 1.10, H147 1.10, N141 1.45"}, "bader_charges_e": {"Si127": 3.02, "N141": -1.51, "C142": 0.4}, "homo_lumo_gap_eV": {"r²SCAN+rVV10": 4.76, "HSE06-D3(BJ)": 5.12}}, "the bound molecule": {"bonded_neighbours_Å": {"Hf106": "O94 2.07, O84 2.10, O117 2.16, O111 2.16, O86 2.17, O112 2.22, N141 2.52", "Si127": "N141 1.83, C128 1.86, C132 1.87, C136 1.88", "N141": "C140 1.49, C142 1.49, Si127 1.83, Hf106 2.52", "C142": "H146 1.09, H148 1.09, H147 1.10, N141 1.49"}, "bader_charges_e": {"Hf106": 2.73, "Si127": 2.98, "N141": -1.45, "C142": 0.28, "sum over the atoms from the gas": 0.07}, "gap_eV": {"r²SCAN+rVV10": 4.81, "HSE06-D3(BJ)": 5.9}, "dipole_e_Å": 0.43}}, "vibrations": {"method": "r²SCAN+rVV10, harmonic, with imaginary wavenumbers written as negative", "moving_atoms": "C5H16NOSi", "zero_point_energy_less_the_reactants_eV": 0.12, "wavenumbers_per_cm": [3824, 3150, 3132, 3119, 3116, 3107, 3102, 3095, 3088, 3082, 3062, 3024, 3019, 3013, 3012, 2977, 1525, 1514, 1504, 1485, 1470, 1462, 1456, 1453, 1449, 1447, 1437, 1424, 1281, 1273, 1257, 1240, 1183, 1115, 1108, 1026, 894, 863, 859, 855, 779, 764, 723, 691, 687, 680, 665, 596, 586, 500, 467, 370, 342, 335, 308, 291, 279, 272, 247, 242, 221, 216, 205, 195, 174, 162, 149, 121, 99, 81, 55, 37]}, "positions_Å": "O84 -0.29 2.55 13.63; O86 -3.05 3.53 13.95; O94 -0.01 5.07 14.85; Hf106 -1.29 3.49 15.22; O111 -2.23 1.54 15.40; O112 -2.37 5.40 15.53; O117 0.52 2.69 16.09; Si127 -0.89 2.35 18.76; C128 -1.09 0.61 18.11; H129 -0.52 0.48 17.19; H130 -0.66 -0.06 18.86; H131 -2.12 0.30 17.96; C132 0.92 2.65 19.12; H133 1.17 2.07 20.01; H134 1.16 3.69 19.33; H135 1.57 2.30 18.31; C136 -1.78 2.41 20.42; H137 -1.74 3.40 20.89; H138 -1.27 1.72 21.09; H139 -2.82 2.11 20.35; C140 -3.08 3.76 18.01; N141 -1.62 3.66 17.71; C142 -1.03 4.96 18.14; H143 -3.59 2.82 17.85; H144 -3.53 4.52 17.36; H145 -3.24 4.08 19.04; H146 0.00 5.05 17.80; H147 -1.06 5.06 19.24; H148 -1.63 5.77 17.72"}, "reactions": [{"sort": "exchange of its NMe₂ with the face's O–H", "equation": "O–H* + SiMe₃(NMe₂) → O–SiMe₃* + HNMe₂", "reacting_bonds": {"where_the_path's_search_began": "at an OH bonded to two Hf, with that group's own hydrogen", "bonds_to_form": ["H118–N141", "Si127–O115"], "bonds_to_break": ["O115–H118"], "bonds_free_to_break_or_stay": ["Si127–N141"]}, "outcome": "Two saddles were found on the path. The energy with all the products on the surface is that of intermediate 2, which lies below the path's end.", "reference": "Its energies count from another form of the surface, 0.03 eV below the prepared one in r²SCAN+rVV10, unlike the binding's. A barrier from the bound molecule, and the rates, take each state from its own form of the surface, and the plain difference of the two states' energies is 0.03 eV smaller.", "values": [{"quantity": "barrier, from the bound molecule to the highest saddle", "eV": {"r²SCAN+rVV10": 0.81, "HSE06-D3(BJ)": 0.77, "optB88-vdW": 0.79, "rev-vdW-DF2": 0.79, "ωB97M-V": 0.84}, "agreement": "The slab's 5 methods with dispersion span 0.07 eV, or 9% of r²SCAN+rVV10's value."}, {"quantity": "energy of the highest saddle, from the reactants apart", "eV": {"r²SCAN+rVV10": -0.44, "HSE06-D3(BJ)": -0.55, "optB88-vdW": -0.43, "rev-vdW-DF2": -0.19, "ωB97M-V": -0.49}, "agreement": "The slab's 5 methods with dispersion agree on the sign, and span 0.36 eV, or 82% of r²SCAN+rVV10's value."}, {"quantity": "reaction energy with all the products on the surface, from the reactants apart", "eV": {"r²SCAN+rVV10": -1.88, "HSE06-D3(BJ)": -2.01, "optB88-vdW": -1.81, "rev-vdW-DF2": -1.51, "ωB97M-V": -2.02}, "agreement": "The slab's 5 methods with dispersion agree on the sign, and span 0.51 eV, or 27% of r²SCAN+rVV10's value."}, {"quantity": "reaction energy with the by-product in the gas, from the reactants apart", "eV": {"r²SCAN+rVV10": -1.08, "HSE06-D3(BJ)": -1.24, "optB88-vdW": -1.09, "rev-vdW-DF2": -0.94, "ωB97M-V": -1.12}, "agreement": "The slab's 5 methods with dispersion agree on the sign, and span 0.30 eV, or 28% of r²SCAN+rVV10's value."}, {"quantity": "desorption energy of the by-product, which includes the surface's relaxation afterwards, with no barrier searched for", "eV": {"r²SCAN+rVV10": 0.8, "HSE06-D3(BJ)": 0.77, "optB88-vdW": 0.72, "rev-vdW-DF2": 0.57, "ωB97M-V": 0.89}, "agreement": "The slab's 5 methods with dispersion agree on the sign, and span 0.32 eV, or 40% of r²SCAN+rVV10's value."}], "notes": ["Where two minima follow each other on the path, the saddle between them wasn't located. They can differ in conformation or in bonding."], "states": [{"state": "the path's start", "is": "a minimum", "energy_eV": -0.99, "lengths_Å": {"H118–N141": 1.7, "Si127–O115": 3.32, "O115–H118": 1.01, "Si127–N141": 1.77}, "bonded_neighbours_Å": {"O115": "H118 1.01, Hf92 2.12, Hf108 2.13", "H118": "O115 1.01", "Si127": "N141 1.77, C136 1.86, C132 1.87, C128 1.88", "N141": "C140 1.46, C142 1.46, Si127 1.77"}, "bader_charges_e": {"O115": -1.33, "H118": 0.61, "Si127": 3.0, "N141": -1.48, "sum over the atoms from the gas": 0.07}, "gap_eV": {"r²SCAN+rVV10": 4.34, "HSE06-D3(BJ)": 5.36}, "dipole_e_Å": 0.61}, {"state": "saddle 1", "is": "a saddle", "energy_eV": -0.55, "lengths_Å": {"H118–N141": 1.03, "Si127–O115": 2.25, "O115–H118": 2.03, "Si127–N141": 1.9}, "angles_deg": {"O115–H118–N141": 111, "Si127–N141–H118": 105, "H118–O115–Si127": 67, "N141–Si127–O115": 77}, "imaginary_wavenumber_per_cm": 73, "bonded_neighbours_Å": {"O115": "Hf108 2.05, Hf92 2.05, Si127 2.25", "H118": "N141 1.03", "Si127": "C136 1.87, C128 1.88, C132 1.91, N141 1.90, O115 2.25", "N141": "H118 1.03, C140 1.48, C142 1.49, Si127 1.90"}, "bader_charges_e": {"O115": -1.34, "H118": 0.47, "Si127": 2.98, "N141": -1.32}, "gap_eV": {"r²SCAN+rVV10": 4.77, "HSE06-D3(BJ)": 5.82}, "dipole_e_Å": 0.71}, {"state": "intermediate 1", "is": "a minimum", "energy_eV": -0.58, "lengths_Å": {"H118–N141": 1.03, "Si127–O115": 1.92, "O115–H118": 2.17, "Si127–N141": 1.95}, "other_bonds_since_the_reactants": "Hf108–C128 formed"}, {"state": "saddle 2", "is": "a saddle", "energy_eV": -0.44, "lengths_Å": {"H118–N141": 1.02, "Si127–O115": 1.76, "O115–H118": 2.32, "Si127–N141": 2.17}, "angles_deg": {"O115–H118–N141": 93, "Si127–N141–H118": 105, "H118–O115–Si127": 79, "N141–Si127–O115": 81}, "imaginary_wavenumber_per_cm": 66, "bonded_neighbours_Å": {"O115": "Si127 1.76, Hf108 2.14, Hf92 2.18", "H118": "N141 1.02", "Si127": "O115 1.76, C136 1.87, C128 1.93, C132 1.93, N141 2.17", "N141": "H118 1.02, C142 1.47, C140 1.48, Si127 2.17"}, "bader_charges_e": {"O115": -1.5, "H118": 0.39, "Si127": 3.01, "N141": -1.15}, "gap_eV": {"r²SCAN+rVV10": 4.17, "HSE06-D3(BJ)": 5.14}, "dipole_e_Å": 0.32}, {"state": "intermediate 2", "is": "a minimum", "energy_eV": -1.88, "lengths_Å": {"H118–N141": 1.02, "Si127–O115": 1.66, "O115–H118": 4.69, "Si127–N141": 4.56}, "bonded_neighbours_Å": {"O115": "Si127 1.66, Hf92 2.18, Hf108 2.21", "H118": "N141 1.02", "Si127": "O115 1.66, C128 1.86, C136 1.88, C132 1.88", "N141": "H118 1.02, C142 1.46, C140 1.47, Hf102 2.47"}, "bader_charges_e": {"O115": -1.55, "H118": 0.41, "Si127": 3.04, "N141": -1.12}, "gap_eV": {"r²SCAN+rVV10": 4.83, "HSE06-D3(BJ)": 5.91}, "dipole_e_Å": 0.54, "other_bonds_since_the_reactants": "Hf102–N141 formed"}, {"state": "the path's end", "is": "a minimum", "energy_eV": -1.46, "lengths_Å": {"H118–N141": 1.01, "Si127–O115": 1.66, "O115–H118": 3.82, "Si127–N141": 3.99}, "bonded_neighbours_Å": {"O115": "Si127 1.66, Hf92 2.13, Hf108 2.16", "H118": "N141 1.01", "Si127": "O115 1.66, C136 1.86, C132 1.86, C128 1.88", "N141": "H118 1.01, C140 1.45, C142 1.45"}, "bader_charges_e": {"O115": -1.54, "H118": 0.33, "Si127": 3.05, "N141": -1.06}, "gap_eV": {"r²SCAN+rVV10": 3.54, "HSE06-D3(BJ)": 4.64}, "dipole_e_Å": 0.29}, {"state": "the surface after the step", "is": "a minimum", "lengths_Å": {"Si127–O115": 1.66}, "bonded_neighbours_Å": {"O115": "Si127 1.66, Hf92 2.13, Hf108 2.17", "Si127": "O115 1.66, C132 1.86, C136 1.86, C128 1.88"}, "bader_charges_e": {"O115": -1.54, "Si127": 3.05}, "gap_eV": {"r²SCAN+rVV10": 4.85, "HSE06-D3(BJ)": 5.95}, "band_edges_from_the_vacuum_eV": {"r²SCAN+rVV10": {"highest_filled": -6.56, "lowest_empty": -1.71}, "HSE06-D3(BJ)": {"highest_filled": -7.27, "lowest_empty": -1.32}}, "dipole_e_Å": 0.32}, {"state": "the leaving gas", "is": "a molecule of C₂H₇N", "lengths_Å": {"H118–N141": 1.01}, "bonded_neighbours_Å": {"H118": "N141 1.01", "N141": "H118 1.01, C140 1.45, C142 1.45"}, "bader_charges_e": {"H118": 0.34, "N141": -1.03}, "homo_lumo_gap_eV": {"r²SCAN+rVV10": 5.14, "HSE06-D3(BJ)": 5.59}}, {"state": "the products together on the surface", "bonded_neighbours_Å": {"O115": "Si127 1.66, Hf92 2.18, Hf108 2.21", "H118": "N141 1.02", "Si127": "O115 1.66, C128 1.86, C136 1.88, C132 1.88", "N141": "H118 1.02, C142 1.46, C140 1.47, Hf102 2.47"}, "bader_charges_e": {"O115": -1.55, "H118": 0.41, "Si127": 3.04, "N141": -1.12}, "gap_eV": {"r²SCAN+rVV10": 4.82, "HSE06-D3(BJ)": 5.91}, "dipole_e_Å": 0.55}], "vibrations_at_its_top": {"method": "r²SCAN+rVV10, harmonic, with imaginary wavenumbers written as negative", "moving_atoms": "C5H16NO2Si", "zero_point_energy_less_the_reactants_eV": 0.13, "wavenumbers_per_cm": [3454, 3146, 3127, 3126, 3110, 3106, 3103, 3082, 3081, 3079, 3069, 3030, 3009, 3007, 2999, 2917, 1524, 1501, 1497, 1486, 1481, 1475, 1463, 1455, 1452, 1446, 1439, 1433, 1409, 1281, 1275, 1266, 1244, 1233, 1136, 1077, 1032, 1019, 906, 868, 831, 808, 776, 738, 696, 687, 647, 606, 591, 567, 510, 485, 429, 424, 401, 353, 316, 308, 295, 291, 261, 253, 250, 239, 202, 192, 167, 146, 137, 110, 95, 87, 65, 32, -73]}, "positions_Å": {"saddle 2": "Hf92 7.73 5.38 14.53; Hf108 5.03 7.17 15.14; O115 6.63 6.22 16.21; H118 7.26 4.09 16.89; Si127 6.71 6.43 17.96; C128 5.46 7.90 17.88; H129 4.44 7.58 17.59; H130 5.29 8.31 18.88; H131 5.76 8.72 17.24; C132 6.04 6.00 19.72; H133 6.22 6.91 20.31; H134 6.50 5.18 20.27; H135 4.96 5.84 19.74; C136 8.44 7.09 18.21; H137 8.58 8.03 17.65; H138 9.20 6.39 17.85; H139 8.65 7.32 19.26; C140 5.82 3.55 18.14; N141 7.07 4.29 17.87; C142 8.20 3.78 18.67; H143 5.00 4.06 17.62; H144 5.60 3.56 19.20; H145 5.91 2.52 17.79; H146 9.13 4.12 18.22; H147 8.18 2.69 18.71; H148 8.14 4.18 19.68", "the surface after the step": "Hf92 7.76 5.35 14.49; Hf108 5.02 7.17 15.07; O115 6.70 6.27 16.10; Si127 6.80 6.32 17.76; C128 5.18 7.10 18.29; H129 4.32 6.48 18.01; H130 5.14 7.22 19.38; H131 5.04 8.10 17.87; C132 6.98 4.59 18.42; H133 6.96 4.58 19.51; H134 7.93 4.15 18.10; H135 6.19 3.93 18.06; C136 8.25 7.36 18.28; H137 8.20 8.38 17.88; H138 9.19 6.91 17.93; H139 8.31 7.44 19.37"}}, {"sort": "scission of its Si–NMe₂ bond", "equation": "SiMe₃(NMe₂) → SiMe₃* + NMe₂*, with further changes of bonds", "reacting_bonds": {"where_the_path's_search_began": "with the molecule's Si brought to an OH bonded to one Hf, and its N to a Hf atom bonded to six O", "bonds_to_form": ["Si127–O123", "N141–Hf108"], "bonds_to_break": ["Si127–N141"]}, "outcome": "One saddle was found on the path. Another proposed path has a saddle 0.20 eV lower in r²SCAN+rVV10, but was passed over, as its product was poorer or its other stages higher or not found.", "values": [{"quantity": "barrier, from the bound molecule to the highest saddle", "eV": {"r²SCAN+rVV10": 1.21, "HSE06-D3(BJ)": 1.23, "optB88-vdW": 1.22, "rev-vdW-DF2": 1.2, "ωB97M-V": 1.21}, "agreement": "The slab's 5 methods with dispersion span 0.03 eV, or 2% of r²SCAN+rVV10's value."}, {"quantity": "energy of the highest saddle, from the reactants apart", "eV": {"r²SCAN+rVV10": -0.04, "HSE06-D3(BJ)": -0.09, "optB88-vdW": 0.01, "rev-vdW-DF2": 0.22, "ωB97M-V": -0.12}, "agreement": "The slab's 5 methods with dispersion disagree on the sign, and span 0.34 eV, about a value near zero."}, {"quantity": "reaction energy with all the products on the surface, from the reactants apart", "eV": {"r²SCAN+rVV10": -2.6, "HSE06-D3(BJ)": -2.69, "optB88-vdW": -2.5, "rev-vdW-DF2": -2.23, "ωB97M-V": -2.66}, "agreement": "The slab's 5 methods with dispersion agree on the sign, and span 0.46 eV, or 18% of r²SCAN+rVV10's value."}], "states": [{"state": "the saddle", "is": "a saddle", "energy_eV": -0.04, "lengths_Å": {"Si127–O123": 2.01, "N141–Hf108": 2.51, "Si127–N141": 2.03}, "angles_deg": {"N141–Si127–O123": 80, "Si127–N141–Hf108": 129}, "imaginary_wavenumber_per_cm": 46, "bonded_neighbours_Å": {"Hf108": "O95 2.09, O82 2.13, O87 2.15, O115 2.15, O110 2.19, O113 2.21, N141 2.51", "O123": "H126 0.97, Si127 2.01, Hf99 2.13", "Si127": "C132 1.89, C136 1.92, C128 1.93, O123 2.01, N141 2.03", "N141": "C140 1.49, C142 1.49, Si127 2.03, Hf108 2.51"}, "bader_charges_e": {"Hf108": 2.73, "O123": -1.35, "Si127": 2.95, "N141": -1.35, "sum over the atoms from the gas": 0.1}, "gap_eV": {"r²SCAN+rVV10": 3.88, "HSE06-D3(BJ)": 4.82}, "dipole_e_Å": 0.07}, {"state": "the path's end", "is": "a minimum", "energy_eV": -2.6, "lengths_Å": {"Si127–O123": 1.63, "N141–Hf108": 2.36, "Si127–N141": 3.78}, "bonded_neighbours_Å": {"Hf108": "O95 2.06, O82 2.08, O87 2.15, O115 2.17, O110 2.19, O113 2.25, N141 2.36", "O123": "Si127 1.63, Hf99 2.03", "Si127": "O123 1.63, C132 1.87, C136 1.87, C128 1.88", "N141": "H126 1.02, C142 1.48, C140 1.48, Hf108 2.36"}, "bader_charges_e": {"Hf108": 2.73, "O123": -1.54, "Si127": 3.06, "N141": -1.11, "sum over the atoms from the gas": 0.52}, "gap_eV": {"r²SCAN+rVV10": 4.79, "HSE06-D3(BJ)": 5.88}, "dipole_e_Å": 0.5, "other_bonds_since_the_reactants": "H126–N141 formed, and O123–H126 parted"}], "notes_on_the_results": {"doubts": ["By the path's end, H126–N141 formed, and O123–H126 parted too. The energies include that."]}}], "rates": {"about": "Rates are by transition-state theory, from each named method's energies on r²SCAN+rVV10's structures, with a value for each temperature. The spread is the range of the methods' logarithms. rev-vdW-DF2 and optB88-vdW are close kin, so their agreement shows little. Gases are ideal, with their translation, rigid rotation, symmetry number and spin. Calculated vibrations are r²SCAN+rVV10's harmonic ones, of the whole molecule and of the surface's light atoms that it engages. A small imaginary one counts as real, and any under 50 cm⁻¹ is raised to that. Estimated vibrations come from a rule of ours, which turns a gas's rigid motions into soft vibrations and is fitted to calculated ones, so their prefactors are only typical ones. On 919 calculated states, most of them outside that fit, it misses the free energy's thermal part by 12% on average (about 13-fold in a rate at 280 °C), and by far more with bulky ligands, so it's shifted to match a like calculated state where there is one. Every site is taken to cover 0.2 nm², to match the calculated one, to ignore its neighbours and to trap each molecule that strikes it while it's empty. Desorption follows from that by detailed balance. “At once” marks a constant over kT/h, about 10¹³ s⁻¹, where this theory fails and no spread is given. A reaction's rate is how fast an unreacted site is converted for good, if that were its only reaction. A product can fall back until its by-product leaves, or until a further step uses it up, which is assumed to take a second. Only the time that a site spends unreacted is counted, so a rate can exceed that step's. The rate includes the wait for a molecule, so it can't exceed the collisions, and methods that all reach that limit may still differ on the barrier. Tunnelling, other conformers and a weakly bound molecule's free gliding are left out, so the spread isn't the whole error. These are single steps on an ideal face, and not rates of growth.", "celsius": [150, 250, 350, 450], "gas_pressure_Pa": 10, "log10_collisions_with_a_site_per_second": [4.4, 4.3, 4.3, 4.3], "the_whole_molecule": {"vibrations": "calculated", "entropy_of_adsorption_J_per_mol_K_at_250_C_and_1_bar": -225, "desorption": {"log10_prefactor_per_second_at_250_C": 19.9, "arrhenius_activation_energy_eV_at_250_C": {"r²SCAN+rVV10": 1.11, "rev-vdW-DF2": 0.84, "optB88-vdW": 1.07, "HSE06-D3(BJ)": 1.18, "ωB97M-V": 1.19}, "log10_rate_constant_per_second": {"r²SCAN+rVV10": [6.7, 9.2, 10.9, 12.1], "rev-vdW-DF2": [9.9, 11.8, 13.1, "at once"], "optB88-vdW": [7.1, 9.6, 11.2, 12.4], "HSE06-D3(BJ)": [5.8, 8.5, 10.3, 11.6], "ωB97M-V": [5.7, 8.5, 10.3, 11.6], "spread": [4.2, 3.3, 2.8, null]}}, "log10_share_of_sites_taken_if_it_did_not_react": {"r²SCAN+rVV10": [-2.3, -4.9, -6.6, -7.9], "rev-vdW-DF2": [-5.5, -7.5, -8.8, -9.7], "optB88-vdW": [-2.7, -5.2, -6.9, -8.1], "HSE06-D3(BJ)": [-1.5, -4.2, -6.1, -7.4], "ωB97M-V": [-1.4, -4.1, -6.0, -7.3], "spread": [4.1, 3.4, 2.8, 2.4]}}, "reactions": [{"equation": "O–H* + SiMe₃(NMe₂) → O–SiMe₃* + HNMe₂", "vibrations": "calculated", "over_its_transition_state_from_the_bound_molecule": {"log10_prefactor_per_second_at_250_C": 12.7, "arrhenius_activation_energy_eV_at_250_C": {"r²SCAN+rVV10": 0.83, "rev-vdW-DF2": 0.8, "optB88-vdW": 0.8, "HSE06-D3(BJ)": 0.79, "ωB97M-V": 0.86}, "log10_rate_constant_per_second": {"r²SCAN+rVV10": [2.8, 4.7, 5.9, 6.9], "rev-vdW-DF2": [3.1, 4.9, 6.2, 7.1], "optB88-vdW": [3.1, 4.9, 6.2, 7.1], "HSE06-D3(BJ)": [3.3, 5.1, 6.3, 7.2], "ωB97M-V": [2.4, 4.4, 5.7, 6.7], "spread": [0.9, 0.7, 0.6, 0.5]}}, "log10_reverse_rate_constant_per_second": {"r²SCAN+rVV10": [-5.2, -1.9, 0.3, 1.9], "rev-vdW-DF2": [-3.7, -0.7, 1.3, 2.7], "optB88-vdW": [-4.4, -1.3, 0.8, 2.3], "HSE06-D3(BJ)": [-5.4, -2.1, 0.1, 1.7], "ωB97M-V": [-6.2, -2.8, -0.4, 1.3], "spread": [2.5, 2.1, 1.7, 1.4]}, "desorption_of_its_by_product": {"log10_prefactor_per_second_at_250_C": 18.3, "arrhenius_activation_energy_eV_at_250_C": {"r²SCAN+rVV10": 0.64, "optB88-vdW": 0.55, "HSE06-D3(BJ)": 0.61, "ωB97M-V": 0.73}, "log10_rate_constant_per_second": {"r²SCAN+rVV10": [10.7, 12.1, 13.1, "at once"], "rev-vdW-DF2": ["at once", "at once", "at once", "at once"], "optB88-vdW": [11.7, 13.0, "at once", "at once"], "HSE06-D3(BJ)": [11.1, 12.5, "at once", "at once"], "ωB97M-V": [9.6, 11.3, 12.4, 13.2]}}, "log10_chance_that_a_colliding_molecule_reacts_before_it_leaves": {"r²SCAN+rVV10": [-3.9, -4.5, -5.0, -5.2], "rev-vdW-DF2": [-6.8, -6.9, -6.9, -6.9], "optB88-vdW": [-4.0, -4.6, -5.0, -5.3], "HSE06-D3(BJ)": [-2.5, -3.5, -4.0, -4.5], "ωB97M-V": [-3.3, -4.1, -4.6, -4.9], "spread": [4.3, 3.4, 2.9, 2.4]}, "log10_rate_per_site_per_second_if_it_were_the_only_reaction": {"r²SCAN+rVV10": [0.5, -0.2, -0.7, -1.0], "rev-vdW-DF2": [-2.4, -2.6, -2.6, -2.7], "optB88-vdW": [0.4, -0.3, -0.7, -1.0], "HSE06-D3(BJ)": [1.8, 0.9, 0.2, -0.2], "ωB97M-V": [1.1, 0.3, -0.3, -0.6], "spread": [4.2, 3.5, 2.8, 2.5]}}, {"equation": "SiMe₃(NMe₂) → SiMe₃* + NMe₂*, with further changes of bonds", "vibrations": "calculated and estimated", "over_its_transition_state_from_the_bound_molecule": {"log10_prefactor_per_second_at_250_C": 12.7, "log10_rate_constant_per_second": {"r²SCAN+rVV10": [-1.9, 0.9, 2.8, 4.1], "rev-vdW-DF2": [-1.9, 0.9, 2.8, 4.1], "optB88-vdW": [-2.1, 0.7, 2.6, 4.0], "HSE06-D3(BJ)": [-2.2, 0.7, 2.6, 4.0], "ωB97M-V": [-1.9, 0.9, 2.7, 4.1], "spread": [0.3, 0.2, 0.2, 0.1]}}, "log10_rate_per_site_per_second_if_it_were_the_only_reaction": {"r²SCAN+rVV10": [-4.2, -4.0, -3.9, -3.7], "rev-vdW-DF2": [-7.4, -6.6, -6.0, -5.6], "optB88-vdW": [-4.8, -4.5, -4.3, -4.1], "HSE06-D3(BJ)": [-3.7, -3.5, -3.5, -3.4], "ωB97M-V": [-3.3, -3.3, -3.2, -3.2], "spread": [4.1, 3.3, 2.8, 2.4]}}]}, "run_times": ["placing of the adsorbate's starts, by geometry alone: 4 s on 4 vCPUs (Intel Xeon).", "relaxations with a learned potential, and not DFT, 2 runs (148 atoms): 1 to 54 s each on one shared H100.", "anneals by molecular dynamics, and relaxations with a learned potential, and not DFT, 3 runs (138 to 148 atoms): 52 to 64 s each on one shared H100.", "search for poses with the learned potential PET-MAD-S 1.6.0 and D3 (148 atoms): 1,754 s on 16 vCPUs (AMD EPYC).", "r²SCAN+rVV10 relaxation, with the learned potential PET-MAD choosing the steps, 13 runs (126 to 148 atoms): 64 to 293 s each on 16 vCPUs (AMD EPYC, Intel Xeon).", "r²SCAN+rVV10 single point, with a search for lower electronic states, 17 runs (126 to 148 atoms): 128 to 513 s each on 16 vCPUs (AMD EPYC, Intel Xeon).", "r²SCAN+rVV10 relaxation of a molecule in the DFT code, with the learned potential PET-MAD choosing the steps, 2 runs (10 to 22 atoms): 26 to 37 s each on 8 vCPUs (AMD EPYC, Intel Xeon).", "r²SCAN+rVV10 single point of a molecule in the DFT code, with a search for lower electronic states, 2 runs (10 to 22 atoms): 38 to 42 s each on 8 vCPUs (AMD EPYC, Intel Xeon).", "search for the step's paths with the learned potential PET-MAD and D3(BJ), 2 runs (148 atoms): 6,990 to 7,080 s each on 16 vCPUs (AMD EPYC).", "first guesses at the step's saddles with the learned potential PET-MAD and D3(BJ), 2 runs (148 atoms): 798 to 815 s each on 16 vCPUs (AMD EPYC).", "searches for saddles and their ends with a learned potential, and not DFT, 6 runs (148 atoms): 24 to 610 s each on one shared H100.", "turning groups about their bonds, with no energies, 2 runs: 4 to 6 s each on 4 vCPUs (AMD EPYC).", "checks of the proposed structures with the learned potential PET-MAD and D3(BJ), 2 runs (148 atoms): 163 to 286 s each on 8 vCPUs (Intel Xeon).", "r²SCAN+rVV10 search for saddles and their ends in the DFT code, with the learned potential PET-MAD choosing the steps, 2 runs (148 atoms): 1,494 to 2,040 s each on 32 vCPUs (Intel Xeon).", "rev-vdW-DF2 single point of a molecule in the DFT code, with a search for lower electronic states, 2 runs (10 to 22 atoms): 22 to 43 s each on 8 vCPUs (AMD EPYC, Intel Xeon).", "optB88-vdW single point of a molecule in the DFT code, with a search for lower electronic states, 2 runs (10 to 22 atoms): 21 to 22 s each on 8 vCPUs (AMD EPYC).", "HSE06-D3(BJ) single point of a molecule in the DFT code, with a search for lower electronic states (22 atoms): 11 s on one H200.", "ωB97M-V single point of a molecule in the DFT code, with a search for lower electronic states (22 atoms): 17 s on one H200.", "rev-vdW-DF2 single point, with a search for lower electronic states, 4 runs (126 to 148 atoms): 78 to 207 s each on 16 vCPUs (AMD EPYC, Intel Xeon).", "optB88-vdW single point, with a search for lower electronic states, 4 runs (126 to 148 atoms): 87 to 218 s each on 16 vCPUs (AMD EPYC, Intel Xeon).", "HSE06-D3(BJ) single point, with a search for lower electronic states, 4 runs (126 to 148 atoms): 571 to 1,222 s each on 16 vCPUs (AMD EPYC, Intel Xeon).", "ωB97M-V single point, with a search for lower electronic states, 4 runs (126 to 148 atoms): 2,114 to 3,385 s each on 16 vCPUs (AMD EPYC).", "rev-vdW-DF2 single points on 3 structures in the DFT code, with a search for lower electronic states (148 atoms): 527 s on 16 vCPUs (Intel Xeon).", "optB88-vdW single points on 3 structures in the DFT code, with a search for lower electronic states (148 atoms): 315 s on 16 vCPUs (Intel Xeon).", "HSE06-D3(BJ) single points on 3 structures in the DFT code, with a search for lower electronic states (148 atoms): 2,960 s on 16 vCPUs (Intel Xeon).", "a run of the DFT code that needed more memory (148 atoms): 3,474 s on 16 vCPUs (AMD EPYC).", "ωB97M-V single points on 3 structures in the DFT code, with a search for lower electronic states (148 atoms): 6,235 s on 32 vCPUs (Intel Xeon).", "r²SCAN+rVV10 search for saddles and their ends in the DFT code, with the learned potential PET-MAD choosing the steps (148 atoms): 11,908 s on 16 vCPUs (Intel Xeon).", "HSE06-D3(BJ) single point of a molecule in the DFT code, with a search for lower electronic states (10 atoms): 54 s on 8 vCPUs (Intel Xeon).", "ωB97M-V single point of a molecule in the DFT code, with a search for lower electronic states (10 atoms): 122 s on 8 vCPUs (Intel Xeon).", "rev-vdW-DF2 single points on 6 structures in the DFT code, with a search for lower electronic states (148 atoms): 1,428 s on 16 vCPUs (Intel Xeon).", "optB88-vdW single points on 6 structures in the DFT code, with a search for lower electronic states (148 atoms): 1,043 s on 16 vCPUs (Intel Xeon).", "HSE06-D3(BJ) single points on 6 structures in the DFT code, with a search for lower electronic states (148 atoms): 12,393 s on 16 vCPUs (Intel Xeon).", "ωB97M-V single points on 6 structures in the DFT code, with a search for lower electronic states (148 atoms): 25,402 s on 16 vCPUs (Intel Xeon).", "r²SCAN+rVV10 force constants by finite differences in the DFT code, 13 runs (126 to 148 atoms): 193 to 3,835 s each on 16 vCPUs (AMD EPYC, Intel Xeon).", "r²SCAN+rVV10 force constants by finite differences in the DFT code, 2 runs (10 to 22 atoms): 398 to 930 s each on 8 vCPUs (AMD EPYC, Intel Xeon)."]}